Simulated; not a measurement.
{"formula": "C16H32N2O9", "space_group": "C2", "property": "band gap", "method": {"name": "HSE06, without phonons or spin–orbit coupling, but for the values that name the coupling", "program": "dft", "known_error": "In our tests on crystals of molecules or rare-gas atoms, HSE06's gap was 2 to 4.6 eV narrower than our G₀W₀'s and 3.8 narrower than one measured band gap, though 0.3 above one edge of absorption."}, "notes": ["HSE06's band edges were sought on its k-mesh, at points where the ground state's bands lie at or near their edges, and where its own levels pointed to a narrower gap. So a place that symmetry doesn't fix is usually taken from those bands, and is only rough.", "Coordinates of k are in the reciprocal axes of the conventional cell."], "structure": {"cell": {"a": 12.199, "b": 7.221, "c": 9.414, "beta": 94.18}, "sites": [["C", "4c", 0.0188, 0, 0.2016], ["C", "4c", 0.0562, 0.3655, 0.3364], ["C", "4c", 0.115, 0.1198, 0.1652], ["C", "4c", 0.1201, 0.5338, 0.3922], ["C", "4c", 0.1999, 0.723, 0.8035], ["C", "4c", 0.2271, 0.0585, 0.2316], ["C", "4c", 0.2254, 0.3879, 0.2201], ["C", "4c", 0.2376, 0.4762, 0.3687], ["H", "4c", 0.0313, 0.3914, 0.689], ["H", "4c", 0.0241, 0.8712, 0.1404], ["H", "4c", 0.0379, 0.4351, 0.0759], ["H", "4c", 0.0478, 1.0132, 0.6182], ["H", "4c", 0.0584, 0.0675, 0.836], ["H", "4c", 0.0657, 0.2535, 0.414], ["H", "4c", 0.0983, 0.6583, 0.3302], ["H", "4c", 0.1074, 0.564, 0.5033], ["H", "4c", 0.1183, 0.1124, 0.0489], ["H", "4c", 0.1098, 0.639, 0.9591], ["H", "4c", 0.1238, 0.7294, 0.7344], ["H", "4c", 0.2045, 0.2154, 0.6907], ["H", "4c", 0.2224, 0.0508, 0.3472], ["H", "4c", 0.2308, 0.8489, 0.0919], ["H", "4c", 0.2379, 0.4946, 0.1399], ["H", "4c", 0.2347, 0.8716, 0.5522], ["O", "2a", 0, 0.5183, 0], ["O", "4c", 0.0181, 0.9562, 0.3481], ["O", "4c", 0.1752, 0.719, 0.9487], ["O", "4c", 0.1834, 0.1202, 0.6187], ["O", "4c", 0.2347, 0.3852, 0.8145], ["N", "4c", 0.1092, 0.3179, 0.2032]], "relaxed_in": "r²SCAN+rVV10", "starting_structure": "a measured one from the Crystallography Open Database"}, "values": {"band_gap_eV": 6.63, "gap_type": "indirect", "valence_top_at": "Γ", "conduction_bottom_at": "zone-boundary point k = (1, 0, 0)", "least_direct_gap_eV": 6.69, "least_direct_gap_at": "near k = (0.45, 0, −0.13)", "band_gap_with_spin_orbit_eV": 6.63}, "ground_state": {"method": "r²SCAN+rVV10", "program": "dft", "energy_above_hull_meV_per_atom": 165, "band_gap_eV": 5.43, "magnetic_order": "none"}, "notes_on_the_results": {"notes": ["Spin–orbit coupling doesn't change the gap in r²SCAN on this structure, and so is taken not to change HSE06's."]}, "run_times": {"this_property": ["HSE06 single point with band energies (59 atoms, 18 k-points, bands at 5 k-points): 54 s on 16 vCPUs (Intel Xeon).", "r²SCAN single point, 2 runs (59 atoms): 11 s (30 k-points) and 24 s (90 k-points) on 16 vCPUs (Intel Xeon).", "r²SCAN single point with band energies, 3 runs (59 atoms, 30 k-points): from 17 s (bands at 10 k-points) to 49 s (bands at 72 k-points) on 16 vCPUs (Intel Xeon), summing to 85 s.", "r²SCAN+SOC single point with band energies (59 atoms, 30 k-points, with a search for the band edges over many further k-points): 3.9 min on 16 vCPUs (Intel Xeon).", "Together these used 1.8 vCPU-hours.", "Of these, the runs added for a study of the band edges with spin–orbit coupling (methods run: r²SCAN, r²SCAN+SOC) used 95 vCPU-minutes.", "A calculation may also rest on runs that weren't added for it."]}}